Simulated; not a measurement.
{"material": "amorphous SiO₂/largely crystalline HfO₂ with an oxide layer of 50% Ce and 50% Sr", "family": "dipole layers between amorphous silica and largely crystalline hafnia", "design": {"dopant": "Sr", "codopant": "Ce", "share": 50}, "added_cations_1e14_per_cm2": {"Ce": 3.63, "Sr": 3.63}, "method": "Learned potentials made this structure. NEP89 quenched the two films, and PET-MAD relaxed them, and then, with every mass set to 25 u, melted the middle of the stack at 5000 K, held it at 3200 K for 4.5 ps, cooled it to 1400 K in 9 ps and then to 100 K, and relaxed it. r²SCAN at 500 eV (PAW, Γ point, dipole correction) then relaxed it for up to 12 steps, towards 0.12 eV/Å. Atoms tagged 0 stayed where the potentials put them, and those tagged 2 moved as one body. The undoped stacks' and crystalline oxides' values were calculated beforehand in the DFT code, with the same PAW files. A threshold shift is the vacuum step of a blank, which is the same stack with a layer of HfO₂, less this stack's.", "check_against_measurements": "This method missed its check: for six elements, differences between mean shifts were 0.32 V off, where 0.25 was allowed and predicting no change gives 0.44. That supports a large change's direction, and not its size. The other quantities are unchecked. No measured shift was compared for Ce. Measured with Sr alone, in other stacks: the most negative of five caps of unknown dose (Kirsch et al., Applied Physics Letters, 2008), whose shifts were 0.25 to 0.6 V in size (Sivasubramani et al., VLSI Symposium 2007).", "limits": "There is no silicon channel, gate metal or fixed charge, and the layer was put at the interface by hand. The potentials have no explicit long-range electrostatics. PET-MAD's energies favour large dipoles more than r²SCAN's do, so it probably exaggerates differences between layers. The slab's free faces can set its gap. The melt's height is fixed by an assumed volume for each oxide, which the added thickness mostly repeats.", "note": "This is one small glass. Its step scatters from glass to glass by 0.6 to 1.2 V, depending on the layer, so only the mean of many is a prediction. A state's shares are as the DFT code divides it among the atoms, and another division would give other shares.", "zero_of_the_shifts": "The blank only adds HfO₂ to HfO₂, which should shift nothing, yet its vacuum step lies 0.26 ± 0.05 V from that of the stack with no layer, for an unknown cause. So the zero of these shifts is unsure by about that much, and those from the blank were mostly more negative than the measured ones.", "threshold_shift_of_all_cells_V": {"mean": -0.709, "standard_error": 0.071, "cells": 123, "mean_from_the_stack_with_no_layer": -0.44}, "r2SCAN": {"vacuum_step_hafnia_less_silica_eV": -0.061, "slab_gap_eV": 1.193, "highest_filled_state_shares": {"O": 0.93, "Si": 0.04, "Hf": 0.01, "Ce": 0.0, "Sr": 0.02}, "lowest_empty_state_shares": {"O": 0.04, "Si": 0.0, "Hf": 0.0, "Ce": 0.96, "Sr": 0.0}, "threshold_shift_V": -1.793, "largest_force_left_eV_per_angstrom": 0.26, "dopants": {"Ce": {"effective_coordination_number": 4.64, "oxygen_bond_angstrom": 2.224, "share_of_its_oxygens_on_Si": 0.47, "share_of_its_oxygens_on_Hf": 0.47}, "Sr": {"effective_coordination_number": 5.56, "oxygen_bond_angstrom": 2.555, "share_of_its_oxygens_on_Si": 0.73, "share_of_its_oxygens_on_Hf": 0.36}}, "Si_O_Si_bridges": 41, "oxygens_on_one_Si": 15, "O_O_bonds": 0}, "structure_from_the_learned_potentials": {"cell_angstrom": [10.5, 10.5, 29.0], "elements": "O O O O O O O O O O Si O O Si O Si O Si Si Si O O Si O Si Si O O O O O O O O O Si Si Si Si O O O O Si Si Si Si O O O O O O Si O Si Si Si O Si Si O O O Si O O O O O O O Hf O O Hf O O O Hf Hf O Hf O Hf Hf Hf Hf O Hf O O Hf O O O Hf Hf Hf O O O O O O O O O O O O Hf Hf O Hf Hf O O O Hf O O Hf O O O O O Hf O O O O O O Hf O O Hf O O O O Hf Ce Sr O Sr O O O Ce O Ce O O Sr O O O Ce Sr O O", "tags": "00000010100110011001011100111000000101111111001101010010101110101011111111121122221111221121212211222221111222121122121111112121212212212211222211111111111111111111", "positions_angstrom": [[5.554, 1.892, 6.045], [6.562, 4.452, 5.537], [10.26, 9.547, 7.482], [0.335, 1.472, 8.601], [4.855, 10.169, 7.409], [3.696, 0.195, 5.069], [2.967, 2.2, 14.231], [0.95, 10.071, 5.156], [5.276, 1.89, 10.763], [6.982, 8.707, 7.51], [5.445, 3.518, 6.339], [2.678, 5.683, 12.408], [1.916, 3.188, 16.413], [2.313, 3.588, 5.973], [0.058, 5.784, 7.748], [3.464, 7.37, 9.442], [2.961, 0.676, 11.608], [0.138, 5.9, 6.134], [1.889, 1.726, 8.205], [3.433, 9.61, 11.804], [4.656, 7.613, 8.315], [2.012, 7.228, 8.725], [8.995, 3.325, 15.194], [7.714, 3.578, 9.514], [2.177, 0.62, 5.529], [10.296, 10.442, 8.811], [10.446, 6.946, 18.116], [4.861, 4.478, 20.136], [5.523, 4.988, 17.774], [8.821, 9.131, 5.452], [3.919, 3.954, 5.881], [5.776, 3.847, 7.929], [0.394, 7.495, 5.784], [2.238, 0.575, 7.137], [6.264, 9.827, 5.269], [6.241, 9.282, 11.31], [7.304, 8.705, 5.897], [3.682, 1.928, 10.772], [0.792, 6.208, 9.119], [10.496, 6.056, 12.443], [8.766, 0.107, 9.493], [6.322, 5.789, 9.793], [3.433, 8.654, 10.45], [2.746, 4.958, 10.974], [7.601, 5.665, 5.979], [6.919, 4.729, 8.733], [9.336, 10.076, 11.146], [5.012, 9.787, 12.221], [7.612, 5.646, 7.602], [3.765, 5.943, 10.137], [9.173, 5.46, 5.533], [6.228, 7.689, 11.636], [2.057, 3.175, 7.52], [10.387, 9.056, 5.94], [0.317, 9.724, 10.166], [5.102, 0.3, 5.925], [6.568, 6.097, 11.378], [5.566, 8.991, 8.275], [1.393, 5.005, 10.033], [10.374, 5.901, 14.043], [3.251, 3.186, 15.41], [7.103, 7.134, 5.442], [3.622, 4.819, 15.09], [1.957, 2.213, 5.106], [9.552, 6.924, 11.451], [1.336, 4.87, 5.623], [5.938, 9.586, 9.714], [8.19, 6.063, 11.542], [3.134, 3.406, 11.17], [10.131, 6.926, 9.958], [3.052, 1.624, 9.291], [7.564, 10.09, 11.687], [1.462, 2.729, 18.311], [7.991, 9.025, 16.571], [8.348, 7.127, 20.175], [1.354, 7.266, 22.399], [1.255, 9.74, 19.902], [8.176, 4.649, 19.501], [8.353, 5.9, 23.875], [10.104, 4.601, 23.504], [4.856, 2.017, 22.402], [4.856, 5.898, 23.871], [9.959, 5.87, 19.702], [8.545, 1.928, 20.297], [9.531, 0.052, 16.565], [7.903, 8.63, 18.655], [6.602, 9.85, 23.501], [6.606, 4.604, 23.502], [6.089, 9.625, 18.752], [6.755, 0.789, 19.696], [6.602, 8.377, 22.109], [2.748, 4.269, 18.749], [1.353, 2.015, 22.403], [9.814, 9.384, 18.41], [1.352, 8.706, 23.924], [8.352, 0.648, 23.878], [4.675, 3.204, 18.487], [9.972, 0.352, 19.843], [10.102, 9.852, 23.502], [3.104, 3.127, 22.117], [10.104, 3.127, 22.116], [8.35, 8.707, 23.921], [4.857, 3.457, 23.928], [0.922, 9.758, 16.599], [1.334, 6.667, 20.333], [2.783, 6.984, 18.14], [7.667, 3.431, 14.275], [4.85, 0.648, 23.874], [10.104, 8.377, 22.112], [3.104, 8.378, 22.112], [3.715, 7.96, 15.734], [8.353, 7.265, 22.396], [3.197, 5.875, 19.846], [8.221, 9.876, 20.268], [4.853, 7.266, 22.397], [3.105, 4.601, 23.504], [1.394, 1.779, 20.244], [1.354, 5.896, 23.872], [2.617, 8.923, 12.99], [6.444, 5.693, 19.632], [4.823, 7.09, 20.152], [9.629, 1.857, 15.459], [1.279, 8.611, 18.176], [10.175, 4.37, 14.633], [8.354, 3.458, 23.928], [9.406, 9.797, 14.622], [10.101, 5.848, 21.916], [6.563, 2.611, 18.677], [8.354, 2.015, 22.403], [4.822, 1.496, 20.227], [1.353, 3.455, 23.931], [3.096, 0.599, 21.917], [6.109, 6.675, 15.118], [3.104, 5.85, 21.917], [10.099, 0.599, 21.918], [3.012, 0.418, 19.822], [4.853, 8.706, 23.925], [6.601, 0.6, 21.917], [8.607, 2.943, 18.39], [8.083, 0.838, 17.975], [1.35, 0.647, 23.876], [6.605, 5.849, 21.914], [6.606, 3.128, 22.114], [3.102, 9.853, 23.502], [3.326, 6.909, 13.977], [1.388, 5.502, 16.75], [9.065, 6.718, 14.561], [6.761, 1.467, 8.939], [10.338, 1.545, 18.12], [3.188, 1.679, 18.289], [3.285, 9.464, 18.463], [4.72, 8.065, 17.61], [8.39, 3.908, 16.623], [6.053, 4.745, 15.526], [9.352, 8.475, 11.899], [6.696, 7.107, 18.163], [7.23, 2.964, 11.966], [1.215, 6.54, 14.675], [9.81, 0.779, 12.073], [4.623, 2.954, 16.36], [7.961, 8.449, 14.448], [1.124, 0.673, 13.672], [10.496, 4.134, 18.69], [5.922, 5.078, 12.404]]}, "structure_after_r2SCAN": {"cell_angstrom": [10.5, 10.5, 29.0], "elements": "O O O O O O O O O O Si O O Si O Si O Si Si Si O O Si O Si Si O O O O O O O O O Si Si Si Si O O O O Si Si Si Si O O O O O O Si O Si Si Si O Si Si O O O Si O O O O O O O Hf O O Hf O O O Hf Hf O Hf O Hf Hf Hf Hf O Hf O O Hf O O O Hf Hf Hf O O O O O O O O O O O O Hf Hf O Hf Hf O O O Hf O O Hf O O O O O Hf O O O O O O Hf O O Hf O O O O Hf Ce Sr O Sr O O O Ce O Ce O O Sr O O O Ce Sr O O", "tags": "00000010100110011001011100111000000101111111001101010010101110101011111111121122221111221121212211222221111222121122121111112121212212212211222211111111111111111111", "positions_angstrom": [[5.554, 1.892, 6.045], [6.562, 4.452, 5.537], [10.26, 9.547, 7.482], [0.335, 1.472, 8.601], [4.855, 10.169, 7.409], [3.696, 0.195, 5.069], [3.241, 2.522, 13.969], [0.95, 10.071, 5.156], [5.338, 1.956, 10.693], [6.982, 8.707, 7.51], [5.445, 3.518, 6.339], [2.591, 5.614, 12.446], [2.216, 3.526, 16.158], [2.313, 3.588, 5.973], [0.058, 5.784, 7.748], [3.416, 7.485, 9.405], [2.991, 0.84, 11.56], [0.138, 5.9, 6.134], [1.889, 1.726, 8.205], [3.388, 9.757, 11.676], [4.656, 7.613, 8.315], [1.984, 7.307, 8.665], [9.255, 3.586, 14.91], [7.774, 3.564, 9.433], [2.177, 0.62, 5.529], [10.296, 10.442, 8.811], [10.817, 7.314, 17.851], [5.239, 4.876, 19.801], [5.918, 5.344, 17.39], [8.821, 9.131, 5.452], [3.919, 3.954, 5.881], [5.776, 3.847, 7.929], [0.394, 7.495, 5.784], [2.238, 0.575, 7.137], [6.264, 9.827, 5.269], [6.245, 9.432, 11.258], [7.304, 8.705, 5.897], [3.75, 2.042, 10.688], [0.757, 6.307, 9.092], [10.617, 6.418, 12.297], [8.754, 0.132, 9.453], [6.298, 5.677, 9.901], [3.386, 8.851, 10.292], [2.706, 5.053, 10.964], [7.601, 5.665, 5.979], [6.919, 4.729, 8.733], [9.315, 10.211, 11.095], [4.961, 9.797, 12.156], [7.612, 5.646, 7.602], [3.712, 6.139, 10.237], [9.173, 5.46, 5.533], [6.358, 7.842, 11.44], [2.057, 3.175, 7.52], [10.387, 9.056, 5.94], [0.322, 9.812, 10.198], [5.102, 0.3, 5.925], [6.618, 6.225, 11.417], [5.566, 8.991, 8.275], [1.353, 5.125, 10.027], [10.542, 6.145, 13.885], [3.534, 3.517, 15.144], [7.103, 7.134, 5.442], [3.868, 5.171, 14.885], [1.957, 2.213, 5.106], [9.528, 7.099, 11.352], [1.336, 4.87, 5.623], [5.943, 9.691, 9.662], [8.242, 6.138, 11.536], [3.186, 3.524, 10.984], [10.064, 7.081, 9.84], [3.106, 1.632, 9.233], [7.498, 10.346, 11.664], [1.804, 3.101, 18.075], [8.24, 9.408, 16.401], [8.709, 7.52, 19.92], [1.718, 7.668, 22.13], [1.625, 10.14, 19.625], [8.533, 5.065, 19.204], [8.718, 6.302, 23.606], [10.469, 5.003, 23.234], [5.221, 2.418, 22.133], [5.221, 6.299, 23.602], [10.324, 6.264, 19.438], [8.913, 2.33, 20.028], [9.827, 0.375, 16.343], [8.22, 9.022, 18.469], [6.967, 10.251, 23.232], [6.971, 5.006, 23.233], [6.402, 10.026, 18.533], [7.093, 1.189, 19.444], [6.967, 8.779, 21.84], [3.109, 4.648, 18.481], [1.718, 2.417, 22.134], [10.149, 9.737, 18.18], [1.717, 9.108, 23.655], [8.716, 1.05, 23.609], [5.036, 3.596, 18.157], [10.33, 0.736, 19.59], [10.466, 10.253, 23.233], [3.469, 3.528, 21.848], [10.469, 3.529, 21.846], [8.715, 9.108, 23.652], [5.222, 3.859, 23.659], [1.254, 10.157, 16.357], [1.7, 7.083, 20.05], [3.184, 7.371, 17.896], [7.905, 3.674, 14.007], [5.215, 1.049, 23.605], [10.469, 8.778, 21.843], [3.468, 8.78, 21.843], [3.896, 8.177, 15.459], [8.718, 7.667, 22.127], [3.565, 6.269, 19.586], [8.57, 10.287, 20.034], [5.218, 7.667, 22.128], [3.47, 5.003, 23.235], [1.768, 2.157, 19.973], [1.719, 6.298, 23.603], [2.525, 9.071, 12.815], [6.811, 6.088, 19.384], [5.184, 7.47, 19.916], [9.88, 2.103, 15.132], [1.638, 8.997, 17.927], [10.445, 4.555, 14.281], [8.719, 3.86, 23.659], [9.702, 9.995, 14.455], [10.466, 6.25, 21.647], [6.914, 3.003, 18.406], [8.719, 2.416, 22.134], [5.173, 1.902, 19.966], [1.718, 3.856, 23.662], [3.461, 1.001, 21.648], [6.426, 7.263, 15.07], [3.468, 6.252, 21.648], [10.464, 1.0, 21.649], [3.394, 0.802, 19.546], [5.218, 9.107, 23.656], [6.966, 1.001, 21.648], [8.956, 3.333, 18.146], [8.413, 1.209, 17.726], [1.715, 1.048, 23.607], [6.97, 6.251, 21.645], [6.971, 3.53, 21.845], [3.467, 10.254, 23.233], [3.433, 7.12, 13.702], [1.804, 5.873, 16.565], [9.172, 6.815, 14.451], [6.721, 1.505, 8.832], [10.676, 1.922, 17.846], [3.547, 2.061, 18.018], [3.642, 9.844, 18.159], [5.069, 8.458, 17.25], [8.742, 4.201, 16.337], [6.337, 5.171, 15.163], [9.212, 8.637, 11.787], [6.991, 7.513, 17.945], [7.693, 2.617, 11.862], [1.346, 6.84, 14.521], [9.751, 0.992, 11.951], [4.943, 3.304, 16.035], [8.191, 8.67, 14.362], [1.294, 0.983, 13.576], [10.858, 4.52, 18.457], [5.897, 5.552, 12.682]]}, "run_times": ["melt and quench of 2 cells with the learned potential PET-MAD, 64 runs (164 atoms): 2,319 to 6,924 s each on 4 vCPUs (AMD EPYC, Intel Xeon).", "r²SCAN relaxation, 128 runs (164 atoms): 512 to 8,379 s each on 16 vCPUs (AMD EPYC, Intel Xeon).", "HSE06 single point, 4 runs (164 atoms): 915 to 1,430 s each on 16 vCPUs (Intel Xeon)."]}